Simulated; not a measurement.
{"formula": "In5Ga2Sn", "space_group": "P-1", "property": "electric field gradients and quadrupole couplings", "method": {"name": "r²SCAN", "program": "dft", "known_error": "In our tests on 74 crystals, 83 quadrupole couplings of various elements lay typically 10% from the measured ones, and within 25% four times in five, though small ones can be far off."}, "notes": ["The gradients are for atoms at rest. Vzz is the tensor's principal value of largest size. A coupling is the size of eQVzz/h, for the isotope's tabulated quadrupole moment Q (Stone, IAEA, INDC(NDS)-0833, 2021). A site's number counts its element's sites in the structure's order.", "Spin–orbit coupling is left out, which can move the gradients at and beside In and Sn. In our tests it moved some heavy elements' by next to nothing, and Bi's in Bi₂Se₃ by over half.", "The remaining notes are on the crystal's structure and ground state.", "r²SCAN puts grey tin, the reference for Sn, about 0.1 eV per atom too far below white tin, the metal (against the real difference in Mehl et al., arXiv:2010.07168). So a metal's formation energy can be about 0.1 eV too high for each Sn atom, as our fit to measured intermetallics also finds, with a wide scatter. That changes its energy above the hull only where elemental Sn is a competing phase."], "caution": "Some of these results are doubtful; see the notes after them.", "structure": {"cell": {"a": 4.193, "b": 6.403, "c": 7.831, "alpha": 97.32, "beta": 92.98, "gamma": 106.07}, "sites": [["In", "1a", 0, 0, 0], ["In", "2i", 0.5289, 0.1202, 0.7265], ["In", "2i", 0.545, 0.3952, 0.281], ["Ga", "2i", -0.0268, 0.7856, 0.5184], ["Sn", "1c", 0, 0.5, 0]], "relaxed_in": "r²SCAN", "starting_structure": "a calculated one from the Alexandria database"}, "values": {"sites": {"In1": {"Vzz_1e21_V_per_m2": -6.25, "asymmetry": 0.73, "isotope": "115In", "quadrupole_coupling_size_MHz": 117, "highest_NQR_line_MHz": 18.6}, "In2": {"Vzz_1e21_V_per_m2": 5.66, "asymmetry": 0.66, "isotope": "115In", "quadrupole_coupling_size_MHz": 106, "highest_NQR_line_MHz": 17.0}, "In3": {"Vzz_1e21_V_per_m2": -8.62, "asymmetry": 0.07, "isotope": "115In", "quadrupole_coupling_size_MHz": 161, "highest_NQR_line_MHz": 26.8}, "Ga": {"Vzz_1e21_V_per_m2": -4.99, "asymmetry": 0.48, "Vzz_axis": "at 46° to its shortest bond (to Ga)", "isotope": "69Ga", "quadrupole_coupling_size_MHz": 20.6, "highest_NQR_line_MHz": 10.7}, "Sn": {"Vzz_1e21_V_per_m2": -9.37, "asymmetry": 0.1}}}, "ground_state": {"method": "r²SCAN", "program": "dft", "energy_above_hull_meV_per_atom": 62, "magnetic_order": "none"}, "notes_on_the_results": {"notes": ["By Löwdin's projections, Ga's p orbital along the axis of Vzz holds 0.73 electrons, and the two across it 0.61 each on average. These counts move charge from anions to cations, so they compare only between sites with like neighbours, and to about 0.03 electron. In our tests an imbalance of under 0.2 electron followed the gradient poorly.", "At In1, In2, In3 and Sn, a coarser mesh of k-points may change the gradient by up to a quarter, or by 0.04 × 10²¹ V/m² where it is small."]}, "run_times": {"this_property": ["r²SCAN single point with electric field gradients, 2 runs (8 atoms): 28 s (960 k-points) and 57 s (2,200 k-points) on 16 vCPUs (AMD EPYC).", "r²SCAN single point (8 atoms, 480 k-points): 22 s on 16 vCPUs (AMD EPYC).", "Together these used 29 vCPU-minutes."]}}